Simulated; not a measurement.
{"formula": "Cs2Pu3S6", "space_group": "C2/m", "property": "magnetic ground state among collinear orders", "method": {"name": "r²SCAN+rVV10", "program": "dft", "known_error": "On compounds of Ce, Yb and the actinides in our tests, it told rightly whether a magnet has a net moment or is an antiferromagnet in 29 of 41, and gave moments to 30 of 43 that have no magnetic order."}, "notes": ["The moments are spins alone, and a site's is that within a sphere whose radius is about 0.4 of its atom's shortest bond.", "A label such as Pu1 counts that element's sites, in the structure's order.", "The values with spin–orbit coupling rest on a further run, with no atom moved and the spins started along c. All the others leave it out. A small change in an actinide's spin doesn't show that the coupling matters little.", "A partly filled 5f shell has several states in r²SCAN, and a calculation can end in one that is up to 0.1 eV per atom above the lowest, with another gap and another ranking of the magnetic orders.", "The moments on plutonium are the spins alone, without the orbital moment, which opposes the spin and is usually as large or larger. The real moments on plutonium, and their order, may be quite different, or they may vanish. With five 5f electrons plutonium's real moment is about 1 μB at most, and with six it is zero, so a larger spin here doesn't mean a larger real moment.", "r²SCAN puts the filled 5f levels of plutonium too high and the empty ones too low, so the real gap may be much wider than r²SCAN's."], "caution": "Some of these results are doubtful; see the notes after them.", "structure": {"cell": {"a": 7.104, "b": 12.248, "c": 8.432, "beta": 106.07}, "sites": [["Cs", "4g", 0, 0.1661, 0], ["Pu", "2c", 0, 0, 0.5], ["Pu", "4h", 0, 0.3341, 0.5], ["S", "4i", 0.2757, 0, 0.3236], ["S", "8j", 0.2263, 0.1694, 0.6771]], "relaxed_in": "r²SCAN+rVV10", "starting_structure": "a calculated one from the Alexandria database"}, "values": {"magnetic_order": "ferromagnetic", "kind_of_order_is_decided_in_this_method": false, "net_moment_μB_per_formula_unit": 14.0, "magnetisation_T": 0.46, "site_moments_μB": {"Pu1": 4.64, "Pu2": 4.43, "S1": -0.1, "S2": -0.09}, "with_spin_orbit": {"sizes_of_spin_moments_μB": {"Pu": {"from": 4.25, "to": 4.45}}, "net_spin_moment_μB_per_formula_unit": 13.56}, "without_it_on_the_same_k_points": {"sizes_of_spin_moments_μB": {"Pu": {"from": 4.43, "to": 4.64}}, "net_spin_moment_μB_per_formula_unit": 14.0}}, "ground_state": {"method": "r²SCAN+rVV10", "program": "dft", "energy_above_hull_meV_per_atom": 0}, "notes_on_the_results": {"notes": ["By their coarse meshes of k-points, the list's energies can be several meV off.", "The magnetic order is undecided, since the lowest states are too close to rank with confidence. One of them has opposed spins and no net moment, and the values are for another.", "This is the lowest state found from 15 collinear starts. The list's distances and energies, per Pu, are from rougher runs with fewer k-points, on the structure relaxed from parallel spins. With the full k-points, and relaxed only where that promised a gain, the best other state lies 0.1 meV per Pu higher. The list leaves out further states, from +11.9 up."]}}